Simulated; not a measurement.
{"formula": "GdC2", "space_group": "I4/mmm", "property": "a structure, formation energy and energy above competing phases from up to four learned potentials", "method": {"name": "a look by learned potentials, starting from the crystal as relaxed in r²SCAN", "program": "UPET 0.3.1; MACE 0.3.16; ASE 3.30", "run_in": "the learned potential PET-OMATPES", "as_run": ["Learned potentials relaxed the crystal again, with its symmetry kept, so the structure and all values here come from their relaxations and not from DFT's. They give no moments and no gap. This is PET-OMATPES's structure."], "in_general": "Up to four learned potentials, and not DFT, relax the crystal, its elements and its likeliest competing phases: PET-MAD 1.6 and PET-OMATPES, which learned r²SCAN, and PET-OMat and MACE-MPA-0, which learned PBE. The first that suits it gives the values. None has dispersion or tells magnetic orders apart. For nine in ten dense, nonmagnetic crystals, volume was within 1% of r²SCAN's, and energy above competing phases within 25 meV per atom. ASE relaxes each structure, and our own scripts compare their energies. A gas is taken as a solid, with a fixed correction to r²SCAN's gas in the potentials that learned that functional."}, "notes": ["potential | learned from | space group | volume (Å³ per atom) | formation energy (eV per atom) | height above the lowest mixture (meV per atom) | height above the formula's lowest other listed structure (meV per atom)", "PET-MAD is left out, since it didn't learn Gd soundly.", "Fixed settings of the potentials' relaxations of a crystal and its competing phases, unless a run says otherwise: BFGS moves the atoms and the cell together, in steps of up to 0.15 Å, until the forces are under 0.003 eV/Å or ten energies in a row lie within 0.04 meV per atom. It stops after 300 steps, or fewer in a cell of over 20 atoms, and has then settled only if its energy moved by under 2 meV per atom in the last fifth of those steps."], "caution": "Some of these results are doubtful; see the notes after them.", "values": {"volume_in_a_learned_potential_at_its_own_relaxed_structure_in_Å³_per_atom": 14.46, "formation_energy_in_a_learned_potential_at_its_own_relaxed_structures_in_eV_per_atom": -0.314, "energy_above_competing_phases_in_a_learned_potential_at_its_own_relaxed_structures_in_meV_per_atom": 28}, "structure": {"cell": {"a": 3.723, "c": 6.266}, "sites": [["Gd", "2a", 0, 0, 0], ["C", "4e", 0, 0, 0.397]], "relaxed_in": "r²SCAN", "starting_structure": "a calculated one from the Materials Project"}, "notes_on_the_results": {"notes": ["Learned potentials relaxed the crystal again, with its symmetry kept, so the structure and all values here come from their relaxations and not from DFT's. They give no moments and no gap. This is PET-OMATPES's structure.", "Relaxed GdC₂: space group I4/mmm, 3 atoms in the primitive cell, 14.46 Å³ per atom, 6.94 g/cm³", "{\"group\": \"I4/mmm\", \"cell\": {\"a\": 3.724, \"c\": 6.258}, \"sites\": [[\"Gd\", \"2a\", 0, 0, 0], [\"C\", \"4e\", 0, 0, 0.3966]]}", "Neighbours: Gd has 10 C (2 at 2.48 and 8 at 2.71 Å) and 4 Gd at 3.72 Å. C has 1 C at 1.29 Å and 5 Gd (1 at 2.48 and 4 at 2.71 Å).", "PET-OMATPES | r²SCAN | I4/mmm | 14.46 | −0.314 | 28 | 28", "PET-OMat | PBE | I4/mmm | 14.59 | −0.206 | 29 | 50", "MACE-MPA-0 | PBE | I4/mmm | 14.56 | −0.183 | −2 | −8", "Each potential's energies are on its own scale. It relaxed the elements too, and the listed phases that were likeliest to compete: one compound of another formula and one other structure of this formula. In PET-OMATPES the energy above these competing phases is 28 meV per atom, which is the height above the mixture.", "In each potential, the lowest mixture is 92% Gd₄C₇ (from our own calculations, space group P2_1/c) and 8% elemental C (space group P6_3/mmc), by atoms. In each potential, the formula's lowest other listed structure is GdC₂ (from our own calculations, space group Immm).", "The two that learned PBE differ by over 40 meV per atom in a height, although their atoms are arranged alike, so at least one of them is far off here.", "Relaxing the crystal took 6 steps in PET-OMATPES (from PET-OMat's result), 6 steps in PET-OMat and 11 steps in MACE-MPA-0."]}, "run_times": {"this_calculation": ["The learned potentials MACE-MPA-0, PET-OMat and PET-OMATPES, relaxation in each, 6 runs: from 15 s (3 atoms) to 30 s (22 atoms) on 4 vCPUs, summing to 2.1 min.", "The learned potentials MACE-MPA-0, PET-MAD, PET-OMat and PET-OMATPES, relaxation in each (4 atoms): 24 s on 4 vCPUs (AMD EPYC).", "Together these used 10 vCPU-minutes."]}}